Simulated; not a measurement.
{"material": "amorphous P₀.₆Ti₀.₄O₂.₃ on 4H-SiC", "family": "amorphous insulators on GaN and silicon carbide", "design": {"channel": "4H-SiC", "host": "P", "guest": "Ti", "share": 0.4, "nitrogen": 0}, "what": "one periodic stack of amorphous P₀.₆Ti₀.₄O₂.₃ and 4H-SiC(0001), with two interfaces", "formula": "Ti12C120H24O81P18Si120", "method": "Quenched from the melt with the learned potential PET-MAD, and partly relaxed in r²SCAN with the channel's inner planes held. The barriers use this stack's line-up, HSE06 edges for the channel, and dielectric-dependent PBE0 edges for the vibrating glass. The channel is two mirrored halves, whose backs are capped with hydrogen and face each other across a gap.", "check_against_measurements": {"summary": "Barriers for holes were compared with 18 photoemission values from three groups, mostly of simple oxides on GaN. A change of insulator within one group's values was 0.63 eV off, against 1.03 eV for predicting no change, but among the metal oxides alone it was hardly better than predicting no change. Barriers for electrons failed the same check (1.6 eV off, no better than no change), and oxynitrides, the interface's own dipole and the other properties are unchecked.", "properties": {"barrier for holes": {"bar": "missed, with an error in a change of 0.63 eV, where 0.5 was allowed and predicting no change gives 1.03", "least_change_taken_as_resolved": "0.65 eV"}}, "failed": {"barrier for electrons": "an error in a change of 1.63 eV, against a bar of 0.50 and 1.60 for predicting no change"}}, "caveats": ["The hybrid's gaps of these glasses can miss those of real films by about 2 eV either way. Silica's is 9.9 eV against a measured 8.9 (Afanas'ev and Stesmans, 2000), and MgO's barriers on GaN are 2.3 eV for holes and 0.1 for electrons, against a measured 1.2 and 2.8 (Supardan and colleagues, 2019)."], "caution": "Some of these results are doubtful; see the notes after them.", "quench_ps": 13.8, "barriers_ev": {"electrons": 1.657, "holes": 1.512}, "r2scan_gap_at_one_k_point_ev": 1.798, "largest_force_left_ev_angstrom": 0.039, "structure_from_learned_potential": {"lattice_angstrom": [[9.228, 5.328, 0.0], [-9.228, 5.328, 0.0], [0.0, 0.0, 46.125]], "sites_fractional": [["Si", 0.9997, 0.5041, 0.5937], ["Si", 0.1647, 0.8314, 0.5934], ["Si", 0.0033, 0.0051, 0.5938], ["Si", 0.1652, 0.3302, 0.594], ["Si", 0.326, 0.6678, 0.5948], ["Si", 0.3301, 0.1693, 0.5934], ["Si", 0.4995, 0.5009, 0.5948], ["Si", 0.6646, 0.8353, 0.5938], ["Si", 0.5016, 0.0007, 0.5938], ["Si", 0.6653, 0.3363, 0.5944], ["Si", 0.8322, 0.6666, 0.5935], ["Si", 0.8262, 0.1621, 0.595], ["C", 0.1644, 0.667, 0.579], ["C", 0.333, 0.0009, 0.5819], ["C", 0.1659, 0.1679, 0.5786], ["C", 0.331, 0.5016, 0.5822], ["C", 0.4956, 0.8313, 0.5806], ["C", 0.4977, 0.334, 0.5803], ["C", 0.6652, 0.6687, 0.5807], ["C", 0.8336, 0.0006, 0.5807], ["C", 0.6653, 0.1685, 0.5805], ["C", 0.8332, 0.5005, 0.5799], ["C", 0.9998, 0.8356, 0.5811], ["C", 0.9966, 0.3322, 0.5827], ["Si", 0.1663, 0.6667, 0.5389], ["Si", 0.3335, 0.0002, 0.5398], ["Si", 0.1666, 0.167, 0.5387], ["Si", 0.3331, 0.5005, 0.5401], ["Si", 0.4988, 0.8324, 0.5396], ["Si", 0.4995, 0.3335, 0.5396], ["Si", 0.6662, 0.6671, 0.5397], ["Si", 0.8336, 0.0002, 0.5396], ["Si", 0.6666, 0.1672, 0.5396], ["Si", 0.8334, 0.4999, 0.5394], ["Si", 0.9999, 0.8338, 0.5396], ["Si", 0.9989, 0.3327, 0.5402], ["C", 0.1667, 0.5, 0.526], ["C", 0.3333, 0.8333, 0.526], ["C", 0.1667, 1.0, 0.526], ["C", 0.3333, 0.3333, 0.526], ["C", 0.5, 0.6667, 0.526], ["C", 0.5, 0.1667, 0.526], ["C", 0.6667, 0.5, 0.526], ["C", 0.8333, 0.8333, 0.526], ["C", 0.6667, 1.0, 0.526], ["C", 0.8333, 0.3333, 0.526], ["C", 0.0, 0.6667, 0.526], ["C", 0.0, 0.1667, 0.526], ["Si", 0.1667, 0.5, 0.485], ["Si", 0.3333, 0.8333, 0.485], ["Si", 0.1667, 1.0, 0.485], ["Si", 0.3333, 0.3333, 0.485], ["Si", 0.5, 0.6667, 0.485], ["Si", 0.5, 0.1667, 0.485], ["Si", 0.6667, 0.5, 0.485], ["Si", 0.8333, 0.8333, 0.485], ["Si", 0.6667, 1.0, 0.485], ["Si", 0.8333, 0.3333, 0.485], ["Si", 0.0, 0.6667, 0.485], ["Si", 0.0, 0.1667, 0.485], ["C", 0.1667, 0.6667, 0.4713], ["C", 0.3333, 0.0, 0.4713], ["C", 0.1667, 0.1667, 0.4713], ["C", 0.3333, 0.5, 0.4713], ["C", 0.5, 0.8333, 0.4713], ["C", 0.5, 0.3333, 0.4713], ["C", 0.6667, 0.6667, 0.4713], ["C", 0.8333, 0.0, 0.4713], ["C", 0.6667, 0.1667, 0.4713], ["C", 0.8333, 0.5, 0.4713], ["C", 0.0, 0.8333, 0.4713], ["C", 0.0, 0.3333, 0.4713], ["Si", 0.1667, 0.6667, 0.4304], ["Si", 0.3333, 0.0, 0.4304], ["Si", 0.1667, 0.1667, 0.4304], ["Si", 0.3333, 0.5, 0.4304], ["Si", 0.5, 0.8333, 0.4304], ["Si", 0.5, 0.3333, 0.4304], ["Si", 0.6667, 0.6667, 0.4304], ["Si", 0.8333, 0.0, 0.4304], ["Si", 0.6667, 0.1667, 0.4304], ["Si", 0.8333, 0.5, 0.4304], ["Si", 0.0, 0.8333, 0.4304], ["Si", 0.0, 0.3333, 0.4304], ["C", 1.0, 0.5, 0.4168], ["C", 0.1667, 0.8333, 0.4168], ["C", 0.0, 0.0, 0.4168], ["C", 0.1667, 0.3333, 0.4168], ["C", 0.3333, 0.6667, 0.4168], ["C", 0.3333, 0.1667, 0.4168], ["C", 0.5, 0.5, 0.4168], ["C", 0.6667, 0.8333, 0.4168], ["C", 0.5, 1.0, 0.4168], ["C", 0.6667, 0.3333, 0.4168], ["C", 0.8333, 0.6667, 0.4168], ["C", 0.8333, 0.1667, 0.4168], ["Si", 1.0, 0.5, 0.3758], ["Si", 0.1667, 0.8333, 0.3758], ["Si", 0.0, 0.0, 0.3758], ["Si", 0.1667, 0.3333, 0.3758], ["Si", 0.3333, 0.6667, 0.3758], ["Si", 0.3333, 0.1667, 0.3758], ["Si", 0.5, 0.5, 0.3758], ["Si", 0.6667, 0.8333, 0.3758], ["Si", 0.5, 1.0, 0.3758], ["Si", 0.6667, 0.3333, 0.3758], ["Si", 0.8333, 0.6667, 0.3758], ["Si", 0.8333, 0.1667, 0.3758], ["C", 0.1667, 0.6667, 0.3621], ["C", 0.3333, 0.0, 0.3621], ["C", 0.1667, 0.1667, 0.3621], ["C", 0.3333, 0.5, 0.3621], ["C", 0.5, 0.8333, 0.3621], ["C", 0.5, 0.3333, 0.3621], ["C", 0.6667, 0.6667, 0.3621], ["C", 0.8333, 0.0, 0.3621], ["C", 0.6667, 0.1667, 0.3621], ["C", 0.8333, 0.5, 0.3621], ["C", 0.0, 0.8333, 0.3621], ["C", 0.0, 0.3333, 0.3621], ["H", 0.1667, 0.6667, 0.3389], ["H", 0.3333, 0.0, 0.3389], ["H", 0.1667, 0.1667, 0.3389], ["H", 0.3333, 0.5, 0.3389], ["H", 0.5, 0.8333, 0.3389], ["H", 0.5, 0.3333, 0.3389], ["H", 0.6667, 0.6667, 0.3389], ["H", 0.8333, 0.0, 0.3389], ["H", 0.6667, 0.1667, 0.3389], ["H", 0.8333, 0.5, 0.3389], ["H", 0.0, 0.8333, 0.3389], ["H", 0.0, 0.3333, 0.3389], ["Si", 0.9969, 0.5007, 0.0006], ["Si", 0.1654, 0.836, 0.0035], ["Si", 0.0039, 0.0006, 0.0014], ["Si", 0.1626, 0.3384, 0.9992], ["Si", 0.327, 0.6652, 0.0003], ["Si", 0.3378, 0.1788, 0.9975], ["Si", 0.4949, 0.5071, 0.0003], ["Si", 0.6699, 0.8425, 0.0002], ["Si", 0.4914, 0.9978, 0.0009], ["Si", 0.6605, 0.3313, 0.9981], ["Si", 0.8374, 0.6719, 0.0007], ["Si", 0.8296, 0.1678, 0.0016], ["C", 0.1642, 0.6683, 0.0147], ["C", 0.3316, 0.0069, 0.0137], ["C", 0.1676, 0.1717, 0.012], ["C", 0.3284, 0.5014, 0.0146], ["C", 0.4982, 0.8332, 0.0129], ["C", 0.501, 0.341, 0.013], ["C", 0.6685, 0.6729, 0.012], ["C", 0.8367, 0.0037, 0.0139], ["C", 0.6612, 0.1654, 0.0134], ["C", 0.8288, 0.5001, 0.0124], ["C", 0.9991, 0.8351, 0.0161], ["C", 0.9955, 0.3335, 0.0141], ["Si", 0.1663, 0.6665, 0.0552], ["Si", 0.3334, 0.0022, 0.0548], ["Si", 0.1675, 0.168, 0.054], ["Si", 0.3321, 0.4998, 0.0549], ["Si", 0.4996, 0.833, 0.0545], ["Si", 0.5001, 0.3347, 0.0541], ["Si", 0.667, 0.6677, 0.0542], ["Si", 0.8342, 0.0006, 0.055], ["Si", 0.6654, 0.1666, 0.0546], ["Si", 0.8321, 0.4997, 0.0541], ["Si", 0.9997, 0.8334, 0.0559], ["Si", 0.9995, 0.3333, 0.0548], ["C", 0.1667, 0.5, 0.0681], ["C", 0.3333, 0.8333, 0.0681], ["C", 0.1667, 1.0, 0.0681], ["C", 0.3333, 0.3333, 0.0681], ["C", 0.5, 0.6667, 0.0681], ["C", 0.5, 0.1667, 0.0681], ["C", 0.6667, 0.5, 0.0681], ["C", 0.8333, 0.8333, 0.0681], ["C", 0.6667, 1.0, 0.0681], ["C", 0.8333, 0.3333, 0.0681], ["C", 0.0, 0.6667, 0.0681], ["C", 0.0, 0.1667, 0.0681], ["Si", 0.1667, 0.5, 0.1092], ["Si", 0.3333, 0.8333, 0.1092], ["Si", 0.1667, 1.0, 0.1092], ["Si", 0.3333, 0.3333, 0.1092], ["Si", 0.5, 0.6667, 0.1092], ["Si", 0.5, 0.1667, 0.1092], ["Si", 0.6667, 0.5, 0.1092], ["Si", 0.8333, 0.8333, 0.1092], ["Si", 0.6667, 1.0, 0.1092], ["Si", 0.8333, 0.3333, 0.1092], ["Si", 0.0, 0.6667, 0.1092], ["Si", 0.0, 0.1667, 0.1092], ["C", 0.1667, 0.6667, 0.1228], ["C", 0.3333, 0.0, 0.1228], ["C", 0.1667, 0.1667, 0.1228], ["C", 0.3333, 0.5, 0.1228], ["C", 0.5, 0.8333, 0.1228], ["C", 0.5, 0.3333, 0.1228], ["C", 0.6667, 0.6667, 0.1228], ["C", 0.8333, 0.0, 0.1228], ["C", 0.6667, 0.1667, 0.1228], ["C", 0.8333, 0.5, 0.1228], ["C", 0.0, 0.8333, 0.1228], ["C", 0.0, 0.3333, 0.1228], ["Si", 0.1667, 0.6667, 0.1638], ["Si", 0.3333, 0.0, 0.1638], ["Si", 0.1667, 0.1667, 0.1638], ["Si", 0.3333, 0.5, 0.1638], ["Si", 0.5, 0.8333, 0.1638], ["Si", 0.5, 0.3333, 0.1638], ["Si", 0.6667, 0.6667, 0.1638], ["Si", 0.8333, 0.0, 0.1638], ["Si", 0.6667, 0.1667, 0.1638], ["Si", 0.8333, 0.5, 0.1638], ["Si", 0.0, 0.8333, 0.1638], ["Si", 0.0, 0.3333, 0.1638], ["C", 1.0, 0.5, 0.1773], ["C", 0.1667, 0.8333, 0.1773], ["C", 0.0, 0.0, 0.1773], ["C", 0.1667, 0.3333, 0.1773], ["C", 0.3333, 0.6667, 0.1773], ["C", 0.3333, 0.1667, 0.1773], ["C", 0.5, 0.5, 0.1773], ["C", 0.6667, 0.8333, 0.1773], ["C", 0.5, 1.0, 0.1773], ["C", 0.6667, 0.3333, 0.1773], ["C", 0.8333, 0.6667, 0.1773], ["C", 0.8333, 0.1667, 0.1773], ["Si", 1.0, 0.5, 0.2183], ["Si", 0.1667, 0.8333, 0.2183], ["Si", 0.0, 0.0, 0.2183], ["Si", 0.1667, 0.3333, 0.2183], ["Si", 0.3333, 0.6667, 0.2183], ["Si", 0.3333, 0.1667, 0.2183], ["Si", 0.5, 0.5, 0.2183], ["Si", 0.6667, 0.8333, 0.2183], ["Si", 0.5, 1.0, 0.2183], ["Si", 0.6667, 0.3333, 0.2183], ["Si", 0.8333, 0.6667, 0.2183], ["Si", 0.8333, 0.1667, 0.2183], ["C", 0.1667, 0.6667, 0.232], ["C", 0.3333, 0.0, 0.232], ["C", 0.1667, 0.1667, 0.232], ["C", 0.3333, 0.5, 0.232], ["C", 0.5, 0.8333, 0.232], ["C", 0.5, 0.3333, 0.232], ["C", 0.6667, 0.6667, 0.232], ["C", 0.8333, 0.0, 0.232], ["C", 0.6667, 0.1667, 0.232], ["C", 0.8333, 0.5, 0.232], ["C", 0.0, 0.8333, 0.232], ["C", 0.0, 0.3333, 0.232], ["H", 0.1667, 0.6667, 0.2552], ["H", 0.3333, 0.0, 0.2552], ["H", 0.1667, 0.1667, 0.2552], ["H", 0.3333, 0.5, 0.2552], ["H", 0.5, 0.8333, 0.2552], ["H", 0.5, 0.3333, 0.2552], ["H", 0.6667, 0.6667, 0.2552], ["H", 0.8333, 0.0, 0.2552], ["H", 0.6667, 0.1667, 0.2552], ["H", 0.8333, 0.5, 0.2552], ["H", 0.0, 0.8333, 0.2552], ["H", 0.0, 0.3333, 0.2552], ["O", 0.0284, 0.2052, 0.749], ["O", 0.6214, 0.0088, 0.9277], ["O", 0.6609, 0.8593, 0.6291], ["Ti", 0.6715, 0.5143, 0.6487], ["O", 0.8541, 0.0703, 0.8447], ["P", 0.1552, 0.6712, 0.6441], ["O", 0.8763, 0.7061, 0.9651], ["O", 0.7951, 0.1306, 0.6304], ["O", 0.3997, 0.3402, 0.861], ["O", 0.1511, 0.4244, 0.8511], ["O", 0.0139, 0.621, 0.7553], ["O", 0.6448, 0.5628, 0.7263], ["Ti", 0.1639, 0.7711, 0.8951], ["O", 0.6434, 0.5071, 0.9376], ["O", 0.3042, 0.1686, 0.6288], ["O", 0.8667, 0.0426, 0.9241], ["Ti", 0.9401, 0.124, 0.8843], ["Ti", 0.1081, 0.7498, 0.7216], ["O", 0.4349, 0.6146, 0.8641], ["O", 0.1043, 0.8874, 0.7493], ["O", 0.5612, 0.6919, 0.9217], ["O", 0.4501, 0.4157, 0.7617], ["O", 0.0123, 0.9741, 0.9654], ["O", 0.4952, 0.7304, 0.7369], ["O", 0.1764, 0.1754, 0.6751], ["O", 0.1777, 0.9371, 0.7015], ["O", 0.0585, 0.5942, 0.9141], ["O", 0.1749, 0.6735, 0.8669], ["P", 0.5273, 0.5521, 0.9335], ["O", 0.884, 0.4722, 0.8616], ["O", 0.5129, 0.5016, 0.6298], ["O", 0.2949, 0.6285, 0.8018], ["O", 0.9208, 0.8832, 0.831], ["O", 0.5097, 0.8626, 0.7861], ["P", 0.1691, 0.1699, 0.6439], ["O", 0.26, 0.4922, 0.7394], ["O", 0.6584, 0.798, 0.8374], ["O", 0.155, 0.3592, 0.9643], ["O", 0.6918, 0.8802, 0.9644], ["O", 0.2, 0.333, 0.793], ["P", 0.3458, 0.6372, 0.7209], ["O", 0.1488, 0.8374, 0.9677], ["O", 0.8258, 0.6541, 0.6283], ["O", 0.0935, 0.8624, 0.8664], ["O", 0.8785, 0.6096, 0.8174], ["O", 0.0238, 0.5325, 0.6295], ["Ti", 0.1492, 0.4483, 0.8111], ["O", 0.1305, 0.2159, 0.8836], ["Ti", 0.5161, 0.2997, 0.9339], ["O", 0.4533, 0.9656, 0.9659], ["Ti", 0.2934, 0.4108, 0.8788], ["O", 0.655, 0.6729, 0.7736], ["O", 0.6408, 0.3006, 0.9634], ["O", 0.9862, 0.9959, 0.7185], ["O", 0.3591, 0.2063, 0.9628], ["O", 0.6432, 0.9819, 0.6757], ["O", 0.6669, 0.3553, 0.629], ["P", 0.6083, 0.525, 0.7594], ["O", 0.8276, 0.6734, 0.8661], ["O", 0.9751, 0.4206, 0.7983], ["O", 0.7051, 0.4648, 0.77], ["O", 0.0021, 0.4961, 0.9658], ["P", 0.9208, 0.1029, 0.7252], ["O", 0.4712, 0.5337, 0.9665], ["O", 0.8106, 0.1498, 0.9657], ["O", 0.0412, 0.8407, 0.9213], ["O", 0.5834, 0.3346, 0.8935], ["O", 0.9092, 0.1782, 0.7], ["P", 0.7514, 0.5914, 0.7003], ["O", 0.7124, 0.6693, 0.6775], ["P", 0.5227, 0.7774, 0.8581], ["O", 0.4351, 0.8241, 0.8372], ["O", 0.3434, 0.8427, 0.9178], ["P", 0.8024, 0.9347, 0.8264], ["P", 0.8121, 0.5439, 0.8465], ["O", 0.9071, 0.67, 0.7101], ["Ti", 0.8992, 0.5244, 0.7823], ["O", 0.4899, 0.1644, 0.849], ["P", 0.9449, 0.842, 0.8628], ["P", 0.0172, 0.8387, 0.9528], ["Ti", 0.6389, 0.8414, 0.7627], ["P", 0.3705, 0.7987, 0.805], ["O", 0.3609, 0.6094, 0.6905], ["O", 0.2738, 0.8563, 0.801], ["O", 0.032, 0.0325, 0.6294], ["Ti", 0.2311, 0.3206, 0.7545], ["O", 0.405, 0.412, 0.9179], ["O", 0.1659, 0.3043, 0.6293], ["O", 0.455, 0.1047, 0.9214], ["O", 0.8991, 0.9182, 0.8834], ["O", 0.5235, 0.9969, 0.6291], ["O", 0.161, 0.808, 0.6291], ["P", 0.4611, 0.9766, 0.9324], ["Ti", 0.156, 0.5114, 0.9441], ["O", 0.1364, 0.6749, 0.6755], ["O", 0.2935, 0.6706, 0.6307], ["P", 0.751, 0.0173, 0.9448], ["O", 0.2411, 0.1587, 0.7367], ["O", 0.3021, 0.6547, 0.9652], ["Ti", 0.0471, 0.4736, 0.8812], ["O", 0.707, 0.4456, 0.6855], ["O", 0.9212, 0.2816, 0.891], ["O", 0.2632, 0.7225, 0.7275], ["O", 0.791, 0.9514, 0.7947], ["P", 0.1346, 0.0057, 0.7264], ["O", 0.6479, 0.4403, 0.8431], ["P", 0.6566, 0.9924, 0.6446], ["O", 0.2009, 0.4749, 0.9063], ["O", 0.5837, 0.8848, 0.8811], ["O", 0.7736, 0.9907, 0.74], ["P", 0.5222, 0.3006, 0.8625]]}, "structure_after_r2scan": {"lattice_angstrom": [[9.228, 5.328, 0.0], [-9.228, 5.328, 0.0], [0.0, 0.0, 46.125]], "sites_fractional": [["Si", 0.0003, 0.5025, 0.5935], ["Si", 0.1653, 0.8297, 0.5938], ["Si", 0.0039, 0.0039, 0.5938], ["Si", 0.166, 0.3288, 0.5943], ["Si", 0.3279, 0.6663, 0.5942], ["Si", 0.331, 0.168, 0.593], ["Si", 0.5007, 0.4997, 0.5949], ["Si", 0.6652, 0.8347, 0.5938], ["Si", 0.5019, 0.0, 0.5937], ["Si", 0.6655, 0.3348, 0.5939], ["Si", 0.8321, 0.6656, 0.5935], ["Si", 0.8268, 0.1615, 0.5949], ["C", 0.1653, 0.6661, 0.5789], ["C", 0.333, 0.9994, 0.5819], ["C", 0.1662, 0.1669, 0.5786], ["C", 0.3317, 0.5, 0.5822], ["C", 0.4966, 0.8307, 0.5804], ["C", 0.498, 0.3329, 0.5801], ["C", 0.6657, 0.6683, 0.5807], ["C", 0.8344, 0.9998, 0.5807], ["C", 0.6658, 0.1675, 0.5802], ["C", 0.8342, 0.5001, 0.5799], ["C", 0.0005, 0.8344, 0.5814], ["C", 0.9975, 0.3312, 0.5828], ["Si", 0.1664, 0.6666, 0.5389], ["Si", 0.3335, 0.9998, 0.5399], ["Si", 0.1665, 0.1669, 0.5388], ["Si", 0.3332, 0.5, 0.5402], ["Si", 0.499, 0.8323, 0.5396], ["Si", 0.4995, 0.3332, 0.5396], ["Si", 0.6663, 0.6671, 0.5398], ["Si", 0.8338, 1.0, 0.5397], ["Si", 0.6666, 0.167, 0.5396], ["Si", 0.8336, 0.4999, 0.5395], ["Si", 0.0, 0.8335, 0.5398], ["Si", 0.999, 0.3324, 0.5403], ["C", 0.1667, 0.5, 0.526], ["C", 0.3333, 0.8333, 0.526], ["C", 0.1667, 1.0, 0.526], ["C", 0.3333, 0.3333, 0.526], ["C", 0.5, 0.6667, 0.526], ["C", 0.5, 0.1667, 0.526], ["C", 0.6667, 0.5, 0.526], ["C", 0.8333, 0.8333, 0.526], ["C", 0.6667, 1.0, 0.526], ["C", 0.8333, 0.3333, 0.526], ["C", 0.0, 0.6667, 0.526], ["C", 0.0, 0.1667, 0.526], ["Si", 0.1667, 0.5, 0.485], ["Si", 0.3333, 0.8333, 0.485], ["Si", 0.1667, 1.0, 0.485], ["Si", 0.3333, 0.3333, 0.485], ["Si", 0.5, 0.6667, 0.485], ["Si", 0.5, 0.1667, 0.485], ["Si", 0.6667, 0.5, 0.485], ["Si", 0.8333, 0.8333, 0.485], ["Si", 0.6667, 1.0, 0.485], ["Si", 0.8333, 0.3333, 0.485], ["Si", 0.0, 0.6667, 0.485], ["Si", 0.0, 0.1667, 0.485], ["C", 0.1667, 0.6667, 0.4713], ["C", 0.3333, 0.0, 0.4713], ["C", 0.1667, 0.1667, 0.4713], ["C", 0.3333, 0.5, 0.4713], ["C", 0.5, 0.8333, 0.4713], ["C", 0.5, 0.3333, 0.4713], ["C", 0.6667, 0.6667, 0.4713], ["C", 0.8333, 0.0, 0.4713], ["C", 0.6667, 0.1667, 0.4713], ["C", 0.8333, 0.5, 0.4713], ["C", 0.0, 0.8333, 0.4713], ["C", 0.0, 0.3333, 0.4713], ["Si", 0.1667, 0.6667, 0.4304], ["Si", 0.3333, 0.0, 0.4304], ["Si", 0.1667, 0.1667, 0.4304], ["Si", 0.3333, 0.5, 0.4304], ["Si", 0.5, 0.8333, 0.4304], ["Si", 0.5, 0.3333, 0.4304], ["Si", 0.6667, 0.6667, 0.4304], ["Si", 0.8333, 0.0, 0.4304], ["Si", 0.6667, 0.1667, 0.4304], ["Si", 0.8333, 0.5, 0.4304], ["Si", 0.0, 0.8333, 0.4304], ["Si", 0.0, 0.3333, 0.4304], ["C", 1.0, 0.5, 0.4168], ["C", 0.1667, 0.8333, 0.4168], ["C", 0.0, 0.0, 0.4168], ["C", 0.1667, 0.3333, 0.4168], ["C", 0.3333, 0.6667, 0.4168], ["C", 0.3333, 0.1667, 0.4168], ["C", 0.5, 0.5, 0.4168], ["C", 0.6667, 0.8333, 0.4168], ["C", 0.5, 1.0, 0.4168], ["C", 0.6667, 0.3333, 0.4168], ["C", 0.8333, 0.6667, 0.4168], ["C", 0.8333, 0.1667, 0.4168], ["Si", 1.0, 0.5, 0.3758], ["Si", 0.1667, 0.8333, 0.3758], ["Si", 0.0, 0.0, 0.3758], ["Si", 0.1667, 0.3333, 0.3758], ["Si", 0.3333, 0.6667, 0.3758], ["Si", 0.3333, 0.1667, 0.3758], ["Si", 0.5, 0.5, 0.3758], ["Si", 0.6667, 0.8333, 0.3758], ["Si", 0.5, 1.0, 0.3758], ["Si", 0.6667, 0.3333, 0.3758], ["Si", 0.8333, 0.6667, 0.3758], ["Si", 0.8333, 0.1667, 0.3758], ["C", 0.1667, 0.6667, 0.3621], ["C", 0.3333, 0.0, 0.3621], ["C", 0.1667, 0.1667, 0.3621], ["C", 0.3333, 0.5, 0.3621], ["C", 0.5, 0.8333, 0.3621], ["C", 0.5, 0.3333, 0.3621], ["C", 0.6667, 0.6667, 0.3621], ["C", 0.8333, 0.0, 0.3621], ["C", 0.6667, 0.1667, 0.3621], ["C", 0.8333, 0.5, 0.3621], ["C", 0.0, 0.8333, 0.3621], ["C", 0.0, 0.3333, 0.3621], ["H", 0.1667, 0.6667, 0.3389], ["H", 0.3333, 0.0, 0.3389], ["H", 0.1667, 0.1667, 0.3389], ["H", 0.3333, 0.5, 0.3389], ["H", 0.5, 0.8333, 0.3389], ["H", 0.5, 0.3333, 0.3389], ["H", 0.6667, 0.6667, 0.3389], ["H", 0.8333, 0.0, 0.3389], ["H", 0.6667, 0.1667, 0.3389], ["H", 0.8333, 0.5, 0.3389], ["H", 0.0, 0.8333, 0.3389], ["H", 0.0, 0.3333, 0.3389], ["Si", 0.9995, 0.4983, 0.0001], ["Si", 0.1679, 0.8335, 0.0035], ["Si", 0.006, 0.9975, 0.0008], ["Si", 0.1647, 0.3348, 0.9994], ["Si", 0.329, 0.6626, 0.0003], ["Si", 0.34, 0.1753, 0.9974], ["Si", 0.4965, 0.5036, 0.0002], ["Si", 0.6709, 0.8396, 1.0], ["Si", 0.4942, 0.9952, 0.0008], ["Si", 0.6635, 0.3277, 0.9983], ["Si", 0.8393, 0.6695, 0.0003], ["Si", 0.8321, 0.1647, 0.001], ["C", 0.1659, 0.6659, 0.0147], ["C", 0.3342, 0.0043, 0.0136], ["C", 0.1692, 0.1685, 0.0119], ["C", 0.3304, 0.4988, 0.0146], ["C", 0.4998, 0.8309, 0.013], ["C", 0.5033, 0.3385, 0.013], ["C", 0.6699, 0.6704, 0.0118], ["C", 0.8386, 0.001, 0.0136], ["C", 0.6641, 0.1623, 0.0134], ["C", 0.8312, 0.498, 0.0121], ["C", 0.0011, 0.8329, 0.0159], ["C", 0.997, 0.3309, 0.0139], ["Si", 0.1664, 0.666, 0.055], ["Si", 0.3338, 0.0017, 0.0546], ["Si", 0.1676, 0.1673, 0.0538], ["Si", 0.3322, 0.4993, 0.0548], ["Si", 0.4998, 0.8324, 0.0544], ["Si", 0.5005, 0.3342, 0.054], ["Si", 0.6673, 0.6673, 0.054], ["Si", 0.8347, 0.0002, 0.0547], ["Si", 0.6659, 0.1659, 0.0545], ["Si", 0.8325, 0.4993, 0.0539], ["Si", 0.9999, 0.8332, 0.0557], ["Si", 0.9994, 0.3327, 0.0546], ["C", 0.1667, 0.5, 0.0681], ["C", 0.3333, 0.8333, 0.0681], ["C", 0.1667, 1.0, 0.0681], ["C", 0.3333, 0.3333, 0.0681], ["C", 0.5, 0.6667, 0.0681], ["C", 0.5, 0.1667, 0.0681], ["C", 0.6667, 0.5, 0.0681], ["C", 0.8333, 0.8333, 0.0681], ["C", 0.6667, 1.0, 0.0681], ["C", 0.8333, 0.3333, 0.0681], ["C", 0.0, 0.6667, 0.0681], ["C", 0.0, 0.1667, 0.0681], ["Si", 0.1667, 0.5, 0.1092], ["Si", 0.3333, 0.8333, 0.1092], ["Si", 0.1667, 1.0, 0.1092], ["Si", 0.3333, 0.3333, 0.1092], ["Si", 0.5, 0.6667, 0.1092], ["Si", 0.5, 0.1667, 0.1092], ["Si", 0.6667, 0.5, 0.1092], ["Si", 0.8333, 0.8333, 0.1092], ["Si", 0.6667, 1.0, 0.1092], ["Si", 0.8333, 0.3333, 0.1092], ["Si", 0.0, 0.6667, 0.1092], ["Si", 0.0, 0.1667, 0.1092], ["C", 0.1667, 0.6667, 0.1228], ["C", 0.3333, 0.0, 0.1228], ["C", 0.1667, 0.1667, 0.1228], ["C", 0.3333, 0.5, 0.1228], ["C", 0.5, 0.8333, 0.1228], ["C", 0.5, 0.3333, 0.1228], ["C", 0.6667, 0.6667, 0.1228], ["C", 0.8333, 0.0, 0.1228], ["C", 0.6667, 0.1667, 0.1228], ["C", 0.8333, 0.5, 0.1228], ["C", 0.0, 0.8333, 0.1228], ["C", 0.0, 0.3333, 0.1228], ["Si", 0.1667, 0.6667, 0.1638], ["Si", 0.3333, 0.0, 0.1638], ["Si", 0.1667, 0.1667, 0.1638], ["Si", 0.3333, 0.5, 0.1638], ["Si", 0.5, 0.8333, 0.1638], ["Si", 0.5, 0.3333, 0.1638], ["Si", 0.6667, 0.6667, 0.1638], ["Si", 0.8333, 0.0, 0.1638], ["Si", 0.6667, 0.1667, 0.1638], ["Si", 0.8333, 0.5, 0.1638], ["Si", 0.0, 0.8333, 0.1638], ["Si", 0.0, 0.3333, 0.1638], ["C", 1.0, 0.5, 0.1773], ["C", 0.1667, 0.8333, 0.1773], ["C", 0.0, 0.0, 0.1773], ["C", 0.1667, 0.3333, 0.1773], ["C", 0.3333, 0.6667, 0.1773], ["C", 0.3333, 0.1667, 0.1773], ["C", 0.5, 0.5, 0.1773], ["C", 0.6667, 0.8333, 0.1773], ["C", 0.5, 1.0, 0.1773], ["C", 0.6667, 0.3333, 0.1773], ["C", 0.8333, 0.6667, 0.1773], ["C", 0.8333, 0.1667, 0.1773], ["Si", 1.0, 0.5, 0.2183], ["Si", 0.1667, 0.8333, 0.2183], ["Si", 0.0, 0.0, 0.2183], ["Si", 0.1667, 0.3333, 0.2183], ["Si", 0.3333, 0.6667, 0.2183], ["Si", 0.3333, 0.1667, 0.2183], ["Si", 0.5, 0.5, 0.2183], ["Si", 0.6667, 0.8333, 0.2183], ["Si", 0.5, 1.0, 0.2183], ["Si", 0.6667, 0.3333, 0.2183], ["Si", 0.8333, 0.6667, 0.2183], ["Si", 0.8333, 0.1667, 0.2183], ["C", 0.1667, 0.6667, 0.232], ["C", 0.3333, 0.0, 0.232], ["C", 0.1667, 0.1667, 0.232], ["C", 0.3333, 0.5, 0.232], ["C", 0.5, 0.8333, 0.232], ["C", 0.5, 0.3333, 0.232], ["C", 0.6667, 0.6667, 0.232], ["C", 0.8333, 0.0, 0.232], ["C", 0.6667, 0.1667, 0.232], ["C", 0.8333, 0.5, 0.232], ["C", 0.0, 0.8333, 0.232], ["C", 0.0, 0.3333, 0.232], ["H", 0.1667, 0.6667, 0.2552], ["H", 0.3333, 0.0, 0.2552], ["H", 0.1667, 0.1667, 0.2552], ["H", 0.3333, 0.5, 0.2552], ["H", 0.5, 0.8333, 0.2552], ["H", 0.5, 0.3333, 0.2552], ["H", 0.6667, 0.6667, 0.2552], ["H", 0.8333, 0.0, 0.2552], ["H", 0.6667, 0.1667, 0.2552], ["H", 0.8333, 0.5, 0.2552], ["H", 0.0, 0.8333, 0.2552], ["H", 0.0, 0.3333, 0.2552], ["O", 0.0472, 0.1753, 0.7471], ["O", 0.6284, 0.0089, 0.9266], ["O", 0.661, 0.8589, 0.6292], ["Ti", 0.6743, 0.5096, 0.6487], ["O", 0.8709, 0.051, 0.8435], ["P", 0.1595, 0.6658, 0.6438], ["O", 0.8806, 0.703, 0.9649], ["O", 0.7951, 0.1298, 0.6302], ["O", 0.4166, 0.3207, 0.8625], ["O", 0.1711, 0.405, 0.8515], ["O", 0.0293, 0.5878, 0.7544], ["O", 0.6567, 0.4955, 0.7264], ["Ti", 0.1779, 0.7546, 0.8948], ["O", 0.6495, 0.4972, 0.9404], ["O", 0.3066, 0.1673, 0.6284], ["O", 0.8675, 0.0279, 0.9233], ["Ti", 0.9519, 0.1059, 0.8838], ["Ti", 0.1259, 0.7186, 0.7206], ["O", 0.4531, 0.5948, 0.8648], ["O", 0.1226, 0.8553, 0.7489], ["O", 0.5725, 0.681, 0.9215], ["O", 0.4682, 0.3827, 0.7638], ["O", 0.0179, 0.9702, 0.9648], ["O", 0.5144, 0.6964, 0.7348], ["O", 0.1842, 0.1694, 0.6751], ["O", 0.2033, 0.9112, 0.7015], ["O", 0.0672, 0.5785, 0.9132], ["O", 0.1972, 0.6585, 0.8673], ["P", 0.5358, 0.5427, 0.9344], ["O", 0.9041, 0.4562, 0.8611], ["O", 0.5165, 0.5003, 0.6298], ["O", 0.3207, 0.5928, 0.8008], ["O", 0.9395, 0.8642, 0.8311], ["O", 0.5281, 0.8282, 0.7844], ["P", 0.1724, 0.1672, 0.644], ["O", 0.2825, 0.4579, 0.7381], ["O", 0.6768, 0.7756, 0.8377], ["O", 0.1574, 0.3509, 0.9644], ["O", 0.6906, 0.8754, 0.964], ["O", 0.2111, 0.2949, 0.7929], ["P", 0.3632, 0.6027, 0.7195], ["O", 0.1538, 0.8338, 0.9678], ["O", 0.8239, 0.6533, 0.6285], ["O", 0.11, 0.8457, 0.8663], ["O", 0.8956, 0.5902, 0.8172], ["O", 0.0261, 0.5297, 0.6294], ["Ti", 0.1696, 0.4171, 0.8111], ["O", 0.1432, 0.1973, 0.8846], ["Ti", 0.5233, 0.2891, 0.9347], ["O", 0.4615, 0.9612, 0.9657], ["Ti", 0.3076, 0.3912, 0.8798], ["O", 0.6809, 0.6411, 0.7707], ["O", 0.6455, 0.289, 0.9639], ["O", 0.01, 0.9664, 0.7173], ["O", 0.3637, 0.2006, 0.9628], ["O", 0.6433, 0.9831, 0.6756], ["O", 0.6669, 0.352, 0.6284], ["P", 0.6271, 0.4848, 0.76], ["O", 0.846, 0.6558, 0.8662], ["O", 0.9985, 0.3975, 0.7993], ["O", 0.7231, 0.4283, 0.7728], ["O", 0.0079, 0.493, 0.9653], ["P", 0.94, 0.0688, 0.7239], ["O", 0.4701, 0.5254, 0.9663], ["O", 0.818, 0.1451, 0.9648], ["O", 0.0478, 0.8291, 0.9213], ["O", 0.6048, 0.3278, 0.8955], ["O", 0.9197, 0.1373, 0.6986], ["P", 0.7679, 0.5591, 0.7005], ["O", 0.7157, 0.6422, 0.6817], ["P", 0.5401, 0.7565, 0.8579], ["O", 0.4518, 0.7953, 0.8355], ["O", 0.3552, 0.8298, 0.918], ["P", 0.8191, 0.9125, 0.8259], ["P", 0.8301, 0.5266, 0.8464], ["O", 0.9222, 0.646, 0.7106], ["Ti", 0.9216, 0.4997, 0.7829], ["O", 0.5147, 0.1495, 0.8522], ["P", 0.9607, 0.8245, 0.8631], ["P", 0.0226, 0.8337, 0.9524], ["Ti", 0.6578, 0.8053, 0.7612], ["P", 0.3887, 0.7621, 0.8033], ["O", 0.3736, 0.5755, 0.6888], ["O", 0.2863, 0.8121, 0.7982], ["O", 0.0345, 0.0307, 0.6294], ["Ti", 0.2493, 0.2875, 0.7546], ["O", 0.4184, 0.4004, 0.9182], ["O", 0.1674, 0.3013, 0.6297], ["O", 0.4486, 0.0905, 0.921], ["O", 0.9128, 0.9005, 0.8833], ["O", 0.5238, 0.9961, 0.629], ["O", 0.163, 0.803, 0.6296], ["P", 0.4661, 0.9691, 0.9321], ["Ti", 0.1619, 0.5034, 0.9442], ["O", 0.147, 0.6628, 0.6755], ["O", 0.2968, 0.6668, 0.6302], ["P", 0.7553, 0.0116, 0.9441], ["O", 0.2625, 0.1278, 0.7371], ["O", 0.305, 0.6489, 0.9651], ["Ti", 0.0651, 0.4564, 0.881], ["O", 0.7365, 0.4303, 0.6812], ["O", 0.9359, 0.2646, 0.89], ["O", 0.2786, 0.6856, 0.7266], ["O", 0.8069, 0.9223, 0.7941], ["P", 0.1567, 0.9753, 0.7264], ["O", 0.6654, 0.4235, 0.8442], ["P", 0.6568, 0.9925, 0.6445], ["O", 0.2129, 0.4597, 0.9069], ["O", 0.599, 0.8689, 0.88], ["O", 0.7946, 0.9535, 0.739], ["P", 0.5429, 0.2866, 0.8646]]}, "definitions": "The barrier for holes is the channel's valence edge less the insulator's, and that for electrons is the insulator's conduction edge less the channel's. By our own rule, the glass's valence edge passes over one filled level for every 20 anions, which in oxides usually puts it 0.2 to 0.7 eV under the highest, and with nitrogen can put it further. Its conduction edge passes over up to as many empty levels that are spread over fewer than ten atoms.", "notes_on_the_results": {"known_limit": "Against 12 measured cases on GaN and SiC, ten of this method's conduction edges were within about 0.8 eV, as often high as low. MgO's was about 3 eV too low, and that of an oxide of Al and Ti 1.5 eV too high. So a change in the barrier for electrons between insulators was no better than predicting none. "}, "run_times": ["r²SCAN and HSE06 on the channel's crystal (8 atoms): 8 s on 16 vCPUs (Intel Xeon).", "melt, quench and vibrations of the glass with PET-MAD, 6 runs (109 atoms): 1,399 to 1,584 s each on 4 vCPUs (AMD EPYC, Intel Xeon).", "r²SCAN relaxation of the glass in the DFT code, 6 runs (109 atoms): 301 to 1,093 s each on 16 vCPUs (AMD EPYC, Intel Xeon).", "levels of the glass in the DFT code, once with HSE06 and twice with dielectric-dependent PBE0, 6 runs (109 atoms): 375 to 1,435 s each on 16 vCPUs (AMD EPYC, Intel Xeon).", "melt and quench of the insulator on the channel with PET-MAD, 10 runs (279 atoms): 791 to 1,833 s each on 16 vCPUs (AMD EPYC, Intel Xeon).", "r²SCAN relaxation of the stack in the DFT code, 10 runs (375 atoms): 263 to 806 s each on 16 vCPUs (AMD EPYC, Intel Xeon)."]}